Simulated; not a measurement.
{"material": "amorphous Ge₁₈Se₅₀Te₃₂", "nominal_atomic_percent": {"Ge": 18.0, "Se": 50.0, "Te": 32.0}, "how_its_cells_were_made": "A learned potential (a NEP) cooled 6 melts of about 100 atoms (starting temperature 1200 K) at 0.7 K/ps, under 0.3 GPa, and another, PET-MAD, annealed them. VASP, in r²SCAN+rVV10 without spin, then relaxed each glass's atoms and volume at 0 K. The melts were cooled under a load, which was chosen to bring six trial glasses near their measured densities. So fast a quench leaves more disorder than a real glass has, and the composition may really crystallise or unmix.", "cell": "Number 1 of 5. One cell's values scatter about the glass's.", "atoms_in_the_cell": {"Ge": 18, "Se": 50, "Te": 32}, "structure": {"method": "A learned potential's quench, last relaxed in r²SCAN+rVV10 by our DFT code.", "cubic_cell_side_angstrom": 14.827, "positions_angstrom": {"Ge": [[8.68, 6.12, 12.29], [14.76, 1.07, 14.31], [13.92, 3.88, 13.52], [14.67, 14.14, 11.16], [3.39, 7.18, 13.76], [5.87, 1.95, 8.27], [1.3, 10.08, 13.19], [7.79, 3.63, 13.9], [4.03, 10.29, 11.94], [9.11, 14.66, 2.98], [6.94, 0.73, 1.01], [5.83, 10.07, 8.65], [12.12, 12.49, 3.4], [2.41, 3.21, 7.22], [5.95, 2.04, 11.45], [11.29, 0.28, 10.32], [12.3, 1.06, 3.84], [2.69, 5.88, 9.96]], "Se": [[8.98, 8.43, 12.44], [10.05, 1.85, 3.81], [7.68, 8.68, 9.22], [10.27, 2.48, 10.17], [12.86, 9.5, 8.31], [6.17, 3.76, 9.79], [8.65, 6.54, 3.89], [5.2, 14.75, 14.39], [14.07, 12.43, 9.64], [2.02, 9.44, 11.0], [0.91, 2.55, 12.74], [2.97, 11.84, 13.4], [9.06, 5.51, 10.05], [12.91, 5.04, 11.73], [14.8, 5.27, 0.39], [6.74, 14.82, 3.28], [1.54, 1.62, 1.2], [12.57, 14.37, 2.02], [4.67, 6.64, 8.87], [10.65, 13.65, 8.55], [12.05, 6.08, 3.41], [1.73, 8.43, 0.03], [0.69, 7.09, 9.42], [6.48, 5.26, 12.77], [10.76, 13.9, 12.32], [2.26, 3.57, 9.56], [7.38, 8.04, 5.21], [5.24, 8.47, 12.91], [5.36, 11.57, 10.49], [13.54, 12.68, 5.29], [2.28, 5.12, 5.84], [12.62, 2.09, 14.47], [8.88, 3.64, 6.88], [2.08, 14.7, 10.47], [6.97, 3.09, 1.23], [14.63, 13.65, 13.51], [8.07, 1.69, 12.52], [5.35, 0.27, 9.92], [13.43, 1.22, 10.55], [9.15, 14.7, 0.59], [9.83, 4.84, 13.98], [4.37, 2.09, 6.45], [13.76, 2.93, 3.78], [12.48, 14.7, 5.92], [9.82, 12.67, 4.08], [2.65, 5.45, 12.3], [13.85, 10.5, 13.43], [0.58, 1.67, 7.03], [12.69, 10.56, 2.12], [4.05, 5.57, 0.55]], "Te": [[0.27, 10.34, 3.17], [7.19, 11.58, 0.59], [0.93, 1.35, 3.66], [3.89, 11.99, 6.1], [10.78, 9.56, 6.64], [4.1, 6.88, 2.8], [8.64, 12.59, 11.63], [1.71, 14.41, 7.99], [12.82, 6.93, 0.23], [9.3, 10.62, 8.95], [3.76, 8.77, 7.75], [14.54, 5.74, 7.52], [4.58, 4.76, 4.47], [12.89, 10.42, 10.76], [6.54, 11.79, 6.84], [9.99, 11.07, 0.11], [14.51, 6.75, 3.48], [11.16, 3.13, 7.88], [8.26, 14.22, 9.36], [11.12, 7.05, 9.62], [3.55, 10.04, 4.18], [7.54, 10.0, 3.55], [10.5, 8.27, 3.24], [10.6, 6.74, 6.99], [14.58, 8.01, 5.88], [3.71, 11.3, 1.7], [13.49, 7.5, 12.46], [6.32, 9.06, 1.23], [4.2, 2.02, 13.41], [9.81, 8.37, 0.13], [1.34, 12.73, 2.2], [7.88, 1.3, 6.7]]}}, "density": {"method": "The volume that VASP's r²SCAN+rVV10 gave after the learned potential's quench.", "known_error": "It was about 4% under the measured density in 32 chalcogenide glasses and films.", "g_per_cm3": 4.76}, "thermal_conductivity": {"method": "Calculated by the harmonic theory of Allen and Feldman, in r²SCAN+rVV10 without spin, by our plane-wave PAW DFT code. That relaxed the cell's atoms again at its volume, to 0.003 eV/Å, and found its force constants by perturbation theory, at 300 eV and Γ. They were interpolated to 4×4×4 wavevectors, with the long-ranged forces of the Born charges. A mode's diffusivity sums its couplings to the others by the heat flux, and we gave that sum's delta function a Gaussian's standard deviation of 0.33 meV, which is four spacings of the lower half of the modes. The modes have Bose–Einstein statistics, and the structure is frozen at every temperature. Anharmonicity, the long free paths of sound waves, any electrons' heat and a film's interfaces are left out.", "known_error": "It usually reads low, and it failed its check on changes. For about 35 chalcogenide glasses and films at room temperature, it gave a median of about 0.75 of the measured value, and 0.6 to 1.15 for eight in ten. Most bulk selenides read about 0.7, as did Ge₂Sb₂Te₅, the best-measured film, while one laboratory's films and two Te-rich glasses mostly read high. It followed the changes among bulk Ge–Ga–Se glasses, but among like tellurides it did worse than assuming none. Other temperatures are unchecked, and many such glasses soften or crystallise below 600 K.", "at_300_k_w_per_m_k": 0.12, "along_x_y_and_z_at_300_k_w_per_m_k": [0.123, 0.115, 0.121], "by_temperature_w_per_m_k": {"100 K": 0.112, "150 K": 0.116, "200 K": 0.118, "250 K": 0.119, "300 K": 0.12, "400 K": 0.12, "500 K": 0.12, "600 K": 0.121}}, "dielectric_response": {"method": "Perturbation theory in r²SCAN+rVV10 by our DFT code, on one shifted k-point, with the ions' part from the harmonic modes at Γ. One soft mode can dominate that part in a cell.", "known_error": "These weren't checked against measurements, and defect levels in a quenched cell's gap can inflate them. In 99 chalcogenide cells the electronic constant was a median 6% above that of a method in VASP, and the static one 9%. In this cell, the program warned that the k-points may be too few for this response.", "electronic_dielectric_constant": 9.61, "static_dielectric_constant": 15.4, "mean_born_charges_e": {"Ge": 2.49, "Se": -1.17, "Te": 0.43}}, "notes_on_the_results": {"remarks": ["One melt gave no relaxation. The relaxation stalled."]}, "run_times": ["r²SCAN+rVV10 relaxation, perturbation theory with a field and Allen–Feldman sums in our DFT code (100 atoms): 2,715 s on 16 vCPUs (AMD EPYC)."]}